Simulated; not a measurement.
{"property": "how strain changes a hop's barrier", "host": "bixbyite Sc2O3", "formula": "Sc2O3", "defect": "an interstitial Cu", "symbol": "Cu_i", "method": "Plane-wave PAW DFT, in a supercell of 160 sites with one k-point away from Γ, Gaussian smearing of 0.01 eV and no symmetry, at 0 K and without vibrations, dispersion or spin–orbit coupling. The starts are the lowest form and the highest saddle of the lowest path for long-range travel that a search with elastic bands had found in r²SCAN, without strain and with an older build. r²SCAN relaxed the atoms to 0.005 eV/Å without strain, and to 0.01 at each strain of the series. The saddle, to twice those forces, came from a minimum-mode search that tested its curvature and order once but not its ends, and was mostly followed by relaxations across that mode and our own Newton steps along it. HSE06, PBEsol and DD-r²SCAN each moved the atoms again, without strain. Each method has its own lattice and elastic constants, and its cutoff's middle is 570 eV in r²SCAN, 510 eV in HSE06, 510 eV in PBEsol and 570 eV in DD-r²SCAN. DD-r²SCAN is a dielectric-dependent global hybrid on r²SCAN, whose 23.5% of exact exchange is the inverse of r²SCAN's optical permittivity. Each relaxed cell was searched for lower electronic states. A strained one starts from the unstrained structure and magnetic order, so another form may come lower under strain. Dipoles come from the stress less the perfect supercell's, averaged over the defect's own symmetry. Charged formation energies have Kumagai and Oba's correction, with r²SCAN's static permittivity and its slope in the strain. Their dipoles take the band edge's own slope, in place of the program's estimated offset. A barrier is a plain difference of energies.", "known_error": "This kind missed its check against measurements. The main methods missed five measured migration volumes, all small, by 93% of their mean size on average. Only one was in a host with a gap, germanium, where r²SCAN has the right sign but over twice the size. No saddle's anisotropy was checked. A migration volume can depend on the supercell's size, mostly in oxides and Ge. In r²SCAN a larger supercell changed 13 of 77 migration volumes by over 10% and 0.5 Å³, with a median of 19% among those. Ten of them were among the 32 in oxides, and two among the five in Ge.", "definitions": "Strain and stress are positive in tension. The conventional cell's a lies along x and its b in the plane of x and y, and tensors are listed as xx, yy, zz, yz, xz and xy. The elastic dipole is minus the formation energy's slope in the strain, with the atoms' chemical potentials fixed. The relaxation volume is that energy's slope in the pressure, where 1 Å³ is 6.24 meV/GPa. It's the crystal's change of volume at a fixed number of sites. An atom's listed neighbours are only its nearest, and may leave out bonds that are over about a tenth longer. A charged defect's values depend on where its electrons go, and have the Fermi level tied to the valence band's top unless they name the conduction band. Where a strain splits either edge, dipoles and slopes take its mean. The barrier is the saddle's energy over the lowest form's, which needn't lie beside it, and leaves out the defect's formation. The migration dipole is the saddle's less the mean over the lowest form's orientations, and a positive migration volume means that pressure raises the barrier. Under biaxial strain the crystal is a film on the named plane with a free face, and under uniaxial stress a bar along the named direction with free sides, both by linear elasticity. Slopes are for the printed orientation under each equivalent plane or direction. The series takes at each sign the one that lowers the energy most, as if the defect could turn, and does so for the form and the saddle separately, so it gives the easiest copy of this hop, which needn't be enough for long-range travel. The barrier's slopes hold only while a strain splits the lowest form's orientations by less than kT.", "notes": ["Another saddle on the path lay within 0.15 eV of this one, and could become the highest under strain.", "Another form lay within 0.15 eV of the lowest, and could fall below it under strain.", "This charge needn't be the stable one at a given Fermi level.", "HSE06 has no value for the lowest form, since an atom moved 0.38 Å from r²SCAN's structure.", "DD-r²SCAN has no value for the lowest form, since an atom moved 0.38 Å from r²SCAN's structure."], "host_crystal": {"space_group": "Ia-3", "a_b_c_Å": {"r²SCAN": [9.834, 9.834, 9.834], "HSE06": [9.825, 9.825, 9.825], "PBEsol": [9.788, 9.788, 9.788], "DD-r²SCAN": [9.799, 9.799, 9.799]}, "volume_per_atom_Å3": {"r²SCAN": 11.89, "HSE06": 11.85, "PBEsol": 11.72, "DD-r²SCAN": 11.76}, "bulk_modulus_GPa": {"r²SCAN": 182, "HSE06": 182, "PBEsol": 179, "DD-r²SCAN": 192}, "elastic_constants_in_r²SCAN_GPa": {"C11": 288, "C12": 129, "C44": 93}, "band_gap_eV": {"r²SCAN": 4.44, "HSE06": 5.71, "PBEsol": 3.86, "DD-r²SCAN": 6.73}, "gap_under_pressure_meV_per_GPa": {"r²SCAN": 8.3, "HSE06": 8.1, "PBEsol": 6.1, "DD-r²SCAN": 8.1}}, "lowest_form": {"charge": 1, "net_spin_μB": 0, "structure_in_r²SCAN": {"point_group_within_0.1_Å": "3", "in_words": "One Cu lies between the sites, with 3 O at 2.03 Å, 3 O at 2.38 Å, 3 Sc at 2.49 Å and 3 Sc at 2.76 Å.", "nearest_atoms_Å": ["Cu 0.00 0.00 0.00", "O 1.27 -1.27 0.94", "O -1.27 -0.94 -1.27", "O -0.94 1.27 1.27", "O 1.74 1.40 0.85", "O 1.40 -0.85 -1.74", "O -0.85 1.74 -1.39", "Sc 0.25 -2.40 -0.61", "Sc -2.40 0.61 -0.25", "Sc 0.61 0.25 2.40", "Sc -0.13 0.22 -2.75", "Sc 0.22 2.75 0.13", "Sc 2.75 -0.13 -0.22"]}, "Bader_charges_and_volumes_in_r²SCAN": "Cu +0.62 e and 10.3 Å³; the perfect host's O -1.40 e and 14.1 Å³; the perfect host's Sc +2.10 e and 8.6 Å³", "elastic_dipole_eV": {"r²SCAN": [8.4, 8.4, 8.4, 0.8, 0.8, -0.8], "PBEsol": [8.3, 8.3, 8.3, 0.9, 0.9, -0.9]}, "relaxation_volume_Å3": {"r²SCAN": 7.4, "PBEsol": 7.4}, "relaxation_volume_with_the_Fermi_level_at_the_conduction_band_Å3": {"r²SCAN": 8.7, "PBEsol": 8.4}}, "saddle": {"charge": 1, "net_spin_μB": 0, "structure_in_r²SCAN": {"point_group_within_0.1_Å": "1", "in_words": "One Cu lies between the sites, with 3 O at 1.94 to 1.99 Å and 3 Sc at 2.37 to 2.50 Å. The host's other largest moves are Sc by 0.37 Å.", "nearest_atoms_Å": ["Cu 0.00 0.00 0.00", "O -1.88 0.45 -0.16", "O 0.54 -1.85 -0.28", "O 0.05 0.44 1.94", "Sc -1.07 -1.07 -1.82", "Sc 1.73 -0.98 1.38", "Sc -0.97 2.09 0.96"]}, "Bader_charges_and_volumes_in_r²SCAN": "Cu +0.65 e and 10.4 Å³", "elastic_dipole_eV": {"r²SCAN": [9.1, 10.5, 8.2, 2.1, 3.2, -2.9], "HSE06": [9.8, 11.1, 9.0, 2.4, 3.6, -3.2], "PBEsol": [8.8, 10.1, 7.8, 2.0, 3.0, -2.6], "DD-r²SCAN": [9.9, 11.3, 9.2, 2.5, 3.7, -3.4]}, "relaxation_volume_Å3": {"r²SCAN": 8.2, "HSE06": 8.8, "PBEsol": 7.9, "DD-r²SCAN": 8.5}, "relaxation_volume_with_the_Fermi_level_at_the_conduction_band_Å3": {"r²SCAN": 9.5, "HSE06": 10.1, "PBEsol": 8.9, "DD-r²SCAN": 9.8}}, "hop": {"largest_moves_between_its_ends": "Cu by (0.8, 0.8, -0.7) Å", "barrier_eV": {"r²SCAN": 0.17, "PBEsol": 0.2}, "migration_dipole_eV": {"r²SCAN": [0.8, 2.1, -0.2, 2.1, 3.2, -2.9], "PBEsol": [0.6, 1.8, -0.5, 2.0, 3.0, -2.6]}, "migration_volume_Å3": {"r²SCAN": 0.8, "PBEsol": 0.5}, "slopes_of_the_barrier": {"meV_per_%_of_biaxial_strain": {"(0 0 1)": {"r²SCAN": -31, "PBEsol": -28}, "(0 1 0)": {"r²SCAN": 13, "PBEsol": 16}, "(1 0 0)": {"r²SCAN": -12, "PBEsol": -8}}, "meV_per_%_of_strain_under_uniaxial_stress": {"[1 1 0]": {"r²SCAN": 24, "PBEsol": 22}, "[1 -1 0]": {"r²SCAN": -47, "PBEsol": -44}, "[1 0 -1]": {"r²SCAN": 44, "PBEsol": 44}, "[1 0 1]": {"r²SCAN": -34, "PBEsol": -32}, "[0 1 -1]": {"r²SCAN": 22, "PBEsol": 22}, "[0 1 1]": {"r²SCAN": -31, "PBEsol": -28}}}, "classical_rates_with_an_assumed_prefactor_of_1e13_per_s": {"at_400_°C": "A method's barrier is under 3 kT, so such a rate doesn't apply."}}, "agreement_of_the_methods": "Each of the defect's volumes and slopes has 2 to 4 methods. Of the 14 that aren't close to zero, they agree on every sign, and their range is a median 8% of the largest size.", "series_in_r²SCAN": {"hydrostatic_pressure": {"volume_change_%": [-1.5, 0.0, 1.5], "pressure_GPa": [2.83, 0.0, -2.64], "lowest_form": {"mean_distance_from_Cu_to_its_3_nearest_O_Å": [2.034, 2.028, 2.025]}, "saddle": {"mean_distance_from_Cu_to_its_3_nearest_O_Å": [1.936, 1.959, 1.984]}, "barrier_eV": [0.189, 0.173, 0.162]}, "biaxial_strain_on_(0 0 1)_unless_another_is_named": {"strain_%": [-2.0, -1.0, 0.0, 1.0, 2.0], "stress_GPa": [-6.42, -3.11, 0.0, 2.92, 5.64], "volume_change_per_unit_strain": 1.1, "lowest_form": {"mean_distance_from_Cu_to_its_3_nearest_O_Å": [2.035, 2.031, 2.028, 2.026, 2.025]}, "saddle": {"plane": ["(0 1 0)", "(0 1 0)", null, "(0 0 1)", "(0 0 1)"], "mean_distance_from_Cu_to_its_3_nearest_O_Å": [1.93, 1.944, 1.959, 1.974, 1.983]}, "barrier_eV": [0.13, 0.155, 0.173, 0.133, 0.069]}, "uniaxial_stress_along_[1 1 0]_unless_another_is_named": {"strain_%": [-1.0, 0.0, 1.0], "stress_GPa": [-2.34, 0.0, 2.25], "volume_change_per_unit_strain": 0.42, "lowest_form": {"direction": ["[1 1 0]", null, "[1 -1 0]"], "mean_distance_from_Cu_to_its_3_nearest_O_Å": [2.017, 2.028, 2.019]}, "saddle": {"direction": ["[1 0 -1]", null, "[1 -1 0]"], "mean_distance_from_Cu_to_its_3_nearest_O_Å": [1.958, 1.959, 1.975]}, "barrier_eV": [0.137, 0.173, 0.137]}}, "run_times": ["r²SCAN relaxation and search for lower states of the perfect supercell, in the DFT code (160 atoms): 311 s on 8 vCPUs (AMD EPYC).", "r²SCAN relaxation and search for lower states, in the DFT code (161 atoms): 284 s on 8 vCPUs (AMD EPYC).", "r²SCAN relaxations and searches for lower states under strain of the perfect supercell, in the DFT code, 6 runs (160 atoms): 551 to 1,122 s each on 8 vCPUs (AMD EPYC).", "r²SCAN relaxations and searches for lower states under strain, in the DFT code (161 atoms): 3,991 s on 8 vCPUs (Intel Xeon).", "r²SCAN saddle search and search for lower states, in the DFT code (161 atoms): 1,848 s on 8 vCPUs (Intel Xeon).", "r²SCAN saddle searches and searches for lower states under strain, in the DFT code (161 atoms): 3,566 s on 8 vCPUs (Intel Xeon).", "HSE06 relaxation and search for lower states of the perfect supercell, in the DFT code (160 atoms): 33 s on one H200.", "HSE06 relaxation and search for lower states, in the DFT code (161 atoms): 37 s on one H200.", "HSE06 saddle search and search for lower states, in the DFT code (161 atoms): 38 s on one H200.", "PBEsol relaxation and search for lower states of the perfect supercell, in the DFT code (160 atoms): 114 s on 8 vCPUs (AMD EPYC).", "PBEsol relaxation and search for lower states, in the DFT code (161 atoms): 260 s on 8 vCPUs (Intel Xeon).", "PBEsol saddle search and search for lower states, in the DFT code (161 atoms): 172 s on 8 vCPUs (Intel Xeon).", "DD-r²SCAN relaxation and search for lower states of the perfect supercell, in the DFT code (160 atoms): 51 s on one H200.", "DD-r²SCAN relaxation and search for lower states, in the DFT code (161 atoms): 50 s on one H200.", "DD-r²SCAN saddle search and search for lower states, in the DFT code (161 atoms): 60 s on one H200."]}